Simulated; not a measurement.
{"film": "amorphous GeSe₂", "guest": "W", "method": "Plane-wave PAW DFT in our DFT code, at Γ, in fixed periodic cells with one added atom of the guest. Many starts were proposed by a learned potential, and r²SCAN found every structure here, with a cutoff of 330 eV, coarse grids and a held total spin. Energies are single points at those structures, with a free spin and the program's search for lower electronic states, in r²SCAN, r²SCAN+rVV10 and PBEsol at 570 eV, and in HSE06 and DD-PBE0 at 510 eV. (The cutoffs are smooth, and the program's warnings quote their upper ends, 10% higher.) Another method may prefer another site, spin or path than r²SCAN's. DD-PBE0 is PBE0 with 1/ε∞ of exact exchange, here 0.18. A full shell with a wide gap was tested for a magnetic state only in r²SCAN. There is no spin–orbit coupling, and no thermal or zero-point term. A cell's highest filled and lowest empty Kohn–Sham levels are given where they lie at the guest, shifted for its images, which can put them outside the gap.", "cells": "The film is modelled by 6 periodic cells, with no surface, which were chosen from 10 for a low energy and a wide gap. First a learned NEP potential quenched them from the melt at a median rate of about 0.5 K/ps under 0.3 GPa, and the learned PET-MAD-S 1.6 annealed those. r²SCAN, in an earlier build of our DFT code, then aged each by keeping whichever of over 100 local disturbances lowered it, and r²SCAN+rVV10 relaxed it to zero stress. This record uses 3 of them. ", "check_against_measurements": "We found no measured energy of solution or charge level to check these against. In As₂Se₃, cells with Cu, Ag or Au are stablest at −1 at mid-gap, while tracers of all three drift as about +1 in the real glass. In HSE06, +1 lies under 0.1 eV higher (4% of the gap or less). The guest's Bader charge is nearly the same at both, so the glass holds the two further electrons. Ten ions' bonds in silica, two silicate glasses and As₂Se₃ were a mean of 3.7% from those in X-ray absorption, and mostly too long, which missed our mark of 3%. The measured ions have compensating charges nearby, which these lack, and six are in a glass of another composition.", "known_errors": "Cells scatter by a median 0.14 eV, and in 10 trials another seed's first search moved the stablest energy by a mean of 0.15 eV (each about 6% of a typical one), and at worst by 0.65 eV. In cells four times as large, 9 energies at charge +1 moved by a mean of 0.02 eV (about 1%), 16 at +2 by 0.10 eV (2%), and 10 at higher charges by 0.25 eV (5%), and at worst by 0.53 eV. About a tenth of charged sites have a potential that is centred away from the guest, and can be further off. VASP's r²SCAN, at the same structures, differed from 21 energies of solution by a mean of 0.04 eV (1.5%). A search twice as hard found a site over 0.1 eV lower for 16 of 81 charges, and ended that much higher for 3. Real films have rarer and deeper sites, and other defects, than a few small cells do, and their density may differ.", "film_alone": {"atoms_in_a_cell": {"Ge": 34, "Se": 68}, "density_g_per_cm3": 4.15, "r²SCAN_permittivity_at_Γ_as_a_median_of_three_cells": {"static": 7.86, "optical": 5.7}, "flaws_summed_over_these_cells": {"Ge with 2 bonds": 5, "Ge with 3 bonds": 3, "Se with 3 bonds": 4, "Se with 1 bonds": 1}}, "definitions": "An energy of solution is that of moving one atom from its own crystal (bcc W, relaxed in each semilocal method on a dense mesh), or from the vacuum, to the lowest site found in a cell. Any electrons go to or from the middle of that method's gap. A real contact sets another Fermi level, and each eV higher adds the charge × 1 eV, so a negative energy needn't mean that the metal dissolves. A charge is the whole cell's, and needn't be the guest's oxidation state. Its images are corrected by Kumagai and Oba's scheme. Charges from 0 to +5 were tried. A learned potential relaxed over 100 starts in a cell, in its voids and its bonds, and at each charge r²SCAN relaxed the lowest few and some others. The guest replaces no atom, so a slow reaction with the film could end lower. A charge has values only if r²SCAN leaves no loose electron, hole or spin in the film in at least half of the cells, though the film's own bonds may take up or give a pair of electrons. A level under 0 or over the gap lies in a band. Two of the film's atoms count as bonded up to 0.33 Å over their covalent radii's sum, unless both are Si, Ge, B or P and they share two or more N, O or C neighbours. A bond is listed as broken or made only if their distance also changes by over 0.5 Å, and a metal's contacts with metals, Si or Ge aren't listed.", "stablest_charge_at_mid-gap": {"r²SCAN": "0", "r²SCAN+rVV10": "0", "PBEsol": "0", "HSE06": "0", "DD-PBE0": "0"}, "its_mean_energy_of_solution_eV": {"from_its_crystal": {"r²SCAN": -0.21, "r²SCAN+rVV10": -0.17, "PBEsol": -0.14}, "from_the_free_atom": {"r²SCAN": -8.13, "r²SCAN+rVV10": -8.53, "PBEsol": -9.28, "HSE06": -7.56, "DD-PBE0": -7.82}}, "references'_moments_μB": {"the_free_atom": 6.0}, "methods_agree_on": {"the_stablest_charge": true, "the_sign_from_its_crystal": true, "the_sign_from_the_free_atom": true}, "by_charge": {"0": {"mean_from_its_crystal_eV": {"r²SCAN": -0.21, "r²SCAN+rVV10": -0.17, "PBEsol": -0.14}, "mean_from_the_free_atom_eV": {"r²SCAN": -8.13, "r²SCAN+rVV10": -8.53, "PBEsol": -9.28, "HSE06": -7.56, "DD-PBE0": -7.82}, "r²SCAN_lowest_sites": {"cell 1": {"from_its_crystal_eV": -0.03, "film's_bonds_changed": {"broken": {"Ge–Se": 3, "Se–Se": 2}, "made": {"Ge–Se": 2}}, "neighbours_Å": "Se 2.25, Se 2.31, Se 2.47, Se 2.50, Se 2.76", "guest's_Bader_charge_e": 1.41, "cell's_moment_μB": 0, "lowest_empty_level": {"share_on_the_guest": 0.22}, "atoms_within_3.6_Å_of_the_guest_xyz": "Se 0.03 -2.17 -0.59; Se 0.19 1.23 -1.94; Se -2.42 0.43 0.28; Se 2.41 0.47 0.49; Se -0.13 0.91 2.60"}, "cell 2": {"from_its_crystal_eV": -0.18, "film's_bonds_changed": {"broken": {"Ge–Se": 6, "Se–Se": 1}, "made": {"Ge–Ge": 2, "Ge–Se": 3}}, "neighbours_Å": "Se 2.33, Se 2.35, Se 2.46, Se 2.47, Se 2.70", "guest's_Bader_charge_e": 1.38, "cell's_moment_μB": 0, "lowest_empty_level": {"share_on_the_guest": 0.34}, "atoms_within_3.6_Å_of_the_guest_xyz": "Se 0.78 1.21 -1.84; Se -2.13 -0.64 -0.77; Se -0.60 1.54 1.82; Se 0.76 -2.34 -0.22; Se 2.33 0.48 1.27; Ge 2.91 -1.66 0.39; Ge 2.75 2.03 -0.56"}, "cell 3": {"from_its_crystal_eV": -0.42, "film's_bonds_changed": {"broken": {"Ge–Se": 7, "Se–Se": 1}, "made": {"Ge–Se": 5}}, "neighbours_Å": "Se 2.27, Se 2.35, Se 2.48, Se 2.48, Se 2.72", "guest's_Bader_charge_e": 1.42, "cell's_moment_μB": 0, "lowest_empty_level": {"share_on_the_guest": 0.29}, "atoms_within_3.6_Å_of_the_guest_xyz": "Se 1.26 -0.24 -1.87; Se -2.17 -0.23 -0.88; Se -0.46 2.36 0.59; Se -0.33 -2.14 1.21; Se 2.18 0.26 1.60; Ge -1.12 -0.65 -3.11; Ge 1.12 2.33 2.32; Ge 1.48 -1.80 2.68"}}}, "+1": {"mean_from_its_crystal_eV": {"r²SCAN": 0.36, "r²SCAN+rVV10": 0.41, "PBEsol": 0.46}, "mean_from_the_free_atom_eV": {"r²SCAN": -7.57, "r²SCAN+rVV10": -7.95, "PBEsol": -8.69, "HSE06": -7.08, "DD-PBE0": -7.31}, "r²SCAN_lowest_sites": {"cell 1": {"from_its_crystal_eV": 0.73, "charge_correction_in_that_eV": 0.12, "film's_bonds_changed": {"broken": {"Ge–Se": 3, "Se–Se": 2}, "made": {"Ge–Se": 3}}, "neighbours_Å": "Se 2.28, Se 2.38, Se 2.42, Se 2.45, Se 2.69", "guest's_Bader_charge_e": 1.47, "cell's_moment_μB": 1.0, "atoms_within_3.6_Å_of_the_guest_xyz": "Se -2.13 -0.05 0.81; Se 0.53 -2.32 0.16; Se -0.44 0.13 -2.38; Se 0.49 2.35 0.51; Se 2.30 0.13 1.39; Ge -1.99 -2.49 -0.23"}, "cell 2": {"from_its_crystal_eV": 0.24, "charge_correction_in_that_eV": 0.18, "film's_bonds_changed": {"broken": {"Ge–Se": 6, "Se–Se": 1}, "made": {"Ge–Ge": 2, "Ge–Se": 3}}, "neighbours_Å": "Se 2.35, Se 2.40, Se 2.43, Se 2.47, Se 2.79", "guest's_Bader_charge_e": 1.43, "cell's_moment_μB": 1.0, "guest's_Hirshfeld_moment_μB": 0.69, "atoms_within_3.6_Å_of_the_guest_xyz": "Se -2.12 -0.68 -0.74; Se 0.91 1.29 -1.80; Se -0.59 1.49 1.83; Se 0.75 -2.34 -0.20; Se 2.39 0.38 1.38; Ge 2.71 1.99 -0.36; Ge 2.94 -1.75 0.42"}, "cell 3": {"from_its_crystal_eV": 0.1, "charge_correction_in_that_eV": 0.16, "film's_bonds_changed": {"broken": {"Ge–Se": 5, "Se–Se": 1}, "made": {"Ge–Se": 4}}, "neighbours_Å": "Se 2.22, Se 2.46, Se 2.48, Se 2.61, Ge 2.69", "guest's_Bader_charge_e": 1.33, "cell's_moment_μB": 1.0, "guest's_Hirshfeld_moment_μB": 0.84, "lowest_empty_level": {"share_on_the_guest": 0.44}, "atoms_within_3.6_Å_of_the_guest_xyz": "Se 1.41 -0.41 -1.67; Se -0.77 2.32 0.24; Se -0.78 -1.95 1.32; Se 1.82 0.43 1.81; Ge -2.32 -0.54 -1.26; Ge 0.56 2.49 2.19; Ge 0.97 -1.61 2.86"}}}, "+2": {"mean_from_its_crystal_eV": {"r²SCAN": 1.25, "r²SCAN+rVV10": 1.29, "PBEsol": 1.14}, "mean_from_the_free_atom_eV": {"r²SCAN": -6.67, "r²SCAN+rVV10": -7.06, "PBEsol": -8.0, "HSE06": -6.21, "DD-PBE0": -6.45}, "r²SCAN_lowest_sites": {"cell 1": {"from_its_crystal_eV": 1.17, "charge_correction_in_that_eV": 0.48, "film's_bonds_changed": {"broken": {"Ge–Se": 3, "Se–Se": 2}, "made": {"Ge–Se": 3}}, "neighbours_Å": "Se 2.27, Se 2.39, Se 2.43, Se 2.45, Se 2.71", "guest's_Bader_charge_e": 1.48, "cell's_moment_μB": 0, "atoms_within_3.6_Å_of_the_guest_xyz": "Se -2.12 -0.04 0.83; Se 0.55 -2.32 0.18; Se -0.48 0.08 -2.38; Se 0.54 2.35 0.44; Se 2.33 0.15 1.36; Ge -1.97 -2.50 -0.21"}, "cell 2": {"from_its_crystal_eV": 1.44, "charge_correction_in_that_eV": 0.65, "film's_bonds_changed": {"broken": {"Ge–Se": 6, "Se–Se": 1}, "made": {"Ge–Ge": 2, "Ge–Se": 3}}, "neighbours_Å": "Se 2.29, Se 2.38, Se 2.41, Se 2.47, Se 2.80", "guest's_Bader_charge_e": 1.48, "cell's_moment_μB": 0, "lowest_empty_level": {"share_on_the_guest": 0.33}, "atoms_within_3.6_Å_of_the_guest_xyz": "Se -2.08 -0.74 -0.62; Se 0.95 1.30 -1.75; Se -0.54 1.40 1.88; Se 0.73 -2.36 -0.14; Se 2.37 0.25 1.47; Ge 2.74 1.92 -0.18; Ge 2.95 -1.86 0.46"}, "cell 3": {"from_its_crystal_eV": 1.14, "charge_correction_in_that_eV": 0.65, "film's_bonds_changed": {"broken": {"Se–Se": 1}}, "neighbours_Å": "Se 2.41, Se 2.42, Se 2.46, Se 2.65, Se 2.66", "guest's_Bader_charge_e": 1.38, "cell's_moment_μB": 2.0, "guest's_Hirshfeld_moment_μB": 1.42, "atoms_within_3.6_Å_of_the_guest_xyz": "Se -0.74 -0.34 2.27; Se -1.72 -0.76 -1.53; Se 2.10 1.19 -0.44; Se -1.23 2.34 -0.17; Se 1.30 -2.28 -0.47; Ge -1.55 1.88 2.20; Ge -0.67 -2.89 -1.72"}}}, "+3": {"mean_from_its_crystal_eV": {"r²SCAN": 2.51, "r²SCAN+rVV10": 2.51, "PBEsol": 2.11}, "mean_from_the_free_atom_eV": {"r²SCAN": -5.41, "r²SCAN+rVV10": -5.84, "PBEsol": -7.04, "HSE06": -4.98, "DD-PBE0": -5.25}, "r²SCAN_lowest_sites": {"cell 1": {"from_its_crystal_eV": 2.6, "charge_correction_in_that_eV": 1.35, "film's_bonds_changed": {"broken": {"Ge–Se": 2}, "made": {"Ge–Se": 2}}, "neighbours_Å": "Se 2.38, Se 2.44, Se 2.54, Se 2.62, Se 2.65, Ge 2.78", "guest's_Bader_charge_e": 1.36, "cell's_moment_μB": 1.0, "guest's_Hirshfeld_moment_μB": 0.75, "lowest_empty_level": {"share_on_the_guest": 0.37}, "atoms_within_3.6_Å_of_the_guest_xyz": "Se 0.58 1.66 1.60; Se -2.26 0.46 -0.79; Se 0.99 1.29 -1.96; Se 2.30 -1.26 0.09; Se -0.88 -0.97 2.31; Ge -0.64 -2.52 -0.98; Ge 1.11 3.20 -0.28; Ge 3.18 0.38 -1.45"}, "cell 2": {"from_its_crystal_eV": 2.61, "charge_correction_in_that_eV": 0.92, "film's_bonds_changed": {"broken": {"Ge–Se": 2, "Se–Se": 1}, "made": {"Ge–Se": 1}}, "neighbours_Å": "Se 2.27, Se 2.31, Se 2.36, Se 2.40", "guest's_Bader_charge_e": 1.43, "cell's_moment_μB": 1.0, "atoms_within_3.6_Å_of_the_guest_xyz": "Se -2.14 0.55 -0.55; Se 1.03 2.06 -0.12; Se 0.06 -0.76 2.23; Se 0.84 -1.49 -1.69; Ge -1.17 2.88 -1.10"}, "cell 3": {"from_its_crystal_eV": 2.32, "charge_correction_in_that_eV": 1.35, "film's_bonds_changed": {"broken": {"Ge–Se": 1, "Se–Se": 1}, "made": {"Ge–Se": 1}}, "neighbours_Å": "Se 2.39, Se 2.43, Se 2.44, Se 2.69, Se 2.69, Se 2.85", "guest's_Bader_charge_e": 1.48, "cell's_moment_μB": 1.0, "guest's_Hirshfeld_moment_μB": 0.82, "lowest_empty_level": {"share_on_the_guest": 0.42}, "atoms_within_3.6_Å_of_the_guest_xyz": "Se 0.96 1.86 -1.16; Se -2.09 -0.28 -1.21; Se -1.30 0.95 1.83; Se 1.13 -1.65 -1.80; Se 1.83 0.25 1.96; Se -0.58 -2.50 1.26; Ge 2.94 1.55 0.22; Ge -1.13 -1.87 -2.70"}}}, "+4": {"mean_from_its_crystal_eV": {"r²SCAN": 3.91, "r²SCAN+rVV10": 3.9, "PBEsol": 3.29}, "mean_from_the_free_atom_eV": {"r²SCAN": -4.02, "r²SCAN+rVV10": -4.45, "PBEsol": -5.86, "HSE06": -3.55, "DD-PBE0": -3.85}, "r²SCAN_lowest_sites": {"cell 1": {"from_its_crystal_eV": 4.23, "charge_correction_in_that_eV": 2.36, "film's_bonds_changed": {"broken": {"Ge–Se": 3}, "made": {"Ge–Se": 2}}, "neighbours_Å": "Se 2.38, Se 2.38, Se 2.56, Se 2.57, Se 2.65, Ge 2.78", "guest's_Bader_charge_e": 1.4, "cell's_moment_μB": 0, "lowest_empty_level": {"share_on_the_guest": 0.34}, "atoms_within_3.6_Å_of_the_guest_xyz": "Se 0.52 1.74 1.54; Se -2.11 0.43 -1.02; Se 1.09 1.26 -1.95; Se -0.72 -0.94 2.28; Se 2.34 -1.25 0.17; Ge -0.56 -2.56 -0.94; Ge 1.19 3.22 -0.33; Ge 3.26 0.39 -1.35"}, "cell 2": {"from_its_crystal_eV": 3.59, "charge_correction_in_that_eV": 1.47, "film's_bonds_changed": {"broken": {"Ge–Se": 2, "Se–Se": 1}, "made": {"Ge–Se": 2}}, "neighbours_Å": "Se 2.27, Se 2.31, Se 2.36, Se 2.40", "guest's_Bader_charge_e": 1.43, "cell's_moment_μB": 0, "lowest_empty_level": {"share_on_the_guest": 0.31}, "atoms_within_3.6_Å_of_the_guest_xyz": "Se -2.13 0.56 -0.55; Se 1.01 2.08 -0.07; Se 0.06 -0.81 2.22; Se 0.87 -1.42 -1.73; Ge -1.18 2.90 -1.08"}, "cell 3": {"from_its_crystal_eV": 3.91, "charge_correction_in_that_eV": 2.13, "film's_bonds_changed": {"broken": {"Ge–Se": 1, "Se–Se": 1}, "made": {"Ge–Se": 1}}, "neighbours_Å": "Se 2.38, Se 2.44, Se 2.46, Se 2.67, Se 2.70, Se 2.86", "guest's_Bader_charge_e": 1.49, "cell's_moment_μB": 2.0, "guest's_Hirshfeld_moment_μB": 0.81, "atoms_within_3.6_Å_of_the_guest_xyz": "Se 0.92 1.90 -1.11; Se -2.09 -0.27 -1.22; Se -1.39 0.88 1.83; Se 1.13 -1.62 -1.79; Se 1.82 0.27 1.98; Se -0.58 -2.51 1.25; Ge 2.93 1.59 0.27; Ge -1.13 -1.85 -2.71"}}}}, "charges_with_no_value": {"+5": "In r²SCAN a hole lies in the film, or in a new bond between its anions, in most or all of the cells."}, "doubts": ["Some of these results are doubtful; see the notes after them."], "notes_on_the_results": {"doubts": ["No lower charge than the stablest was tried.", "At charge 0 in cell 1, the guest binds to or undoes a flaw of the cell's own (Ge with 2 bonds), which may hold some of the charge, and may be rarer in a real film.", "At charge 0 in cell 2, the guest binds to or undoes a flaw of the cell's own (Ge with 3 bonds), which may hold some of the charge, and may be rarer in a real film.", "At charge 0 in cell 3, the guest binds to or undoes a flaw of the cell's own (Se with 1 bonds, Se with 3 bonds), which may hold some of the charge, and may be rarer in a real film.", "At charge +1 in cell 1, in PBEsol, a hole lies in the film, or in a new bond between its anions.", "At charge +1 in cell 1, in r²SCAN, r²SCAN+rVV10, HSE06 and DD-PBE0, much of the spin lies in the film, away from the guest.", "At charge +1 in cell 1, the guest binds to or undoes a flaw of the cell's own (Ge with 2 bonds, Se with 3 bonds), which may hold some of the charge, and may be rarer in a real film.", "At charge +1 in cell 2, the guest binds to or undoes a flaw of the cell's own (Ge with 3 bonds), which may hold some of the charge, and may be rarer in a real film.", "At charge +1 in cell 3, the guest binds to or undoes a flaw of the cell's own (Se with 1 bonds, Se with 3 bonds), which may hold some of the charge, and may be rarer in a real film.", "At charge +2 in cell 1, the guest binds to or undoes a flaw of the cell's own (Ge with 2 bonds, Se with 3 bonds), which may hold some of the charge, and may be rarer in a real film.", "At charge +2 in cell 2, the guest binds to or undoes a flaw of the cell's own (Ge with 3 bonds), which may hold some of the charge, and may be rarer in a real film.", "At charge +2 in cell 3, the guest binds to or undoes a flaw of the cell's own (Se with 1 bonds), which may hold some of the charge, and may be rarer in a real film.", "At charge +3 in cell 1, the guest binds to or undoes a flaw of the cell's own (Ge with 2 bonds, Ge with 3 bonds), which may hold some of the charge, and may be rarer in a real film.", "At charge +3 in cell 1, the film ends 0.15 eV lower in r²SCAN once the guest is taken out again, and that gain isn't counted.", "At charge +3 in cell 2, in r²SCAN, r²SCAN+rVV10, PBEsol and HSE06, a hole lies in the film, or in a new bond between its anions.", "At charge +3 in cell 2, in DD-PBE0, much of the spin lies in the film, away from the guest.", "At charge +3 in cell 3, the guest binds to or undoes a flaw of the cell's own (Se with 1 bonds, Se with 3 bonds), which may hold some of the charge, and may be rarer in a real film.", "At charge +4 in cell 1, the guest binds to or undoes a flaw of the cell's own (Ge with 2 bonds, Ge with 3 bonds), which may hold some of the charge, and may be rarer in a real film.", "At charge +4 in cell 1, the film ends 0.15 eV lower in r²SCAN once the guest is taken out again, and that gain isn't counted.", "At charge +4 in cell 2, the guest binds to or undoes a flaw of the cell's own (Ge with 3 bonds), which may hold some of the charge, and may be rarer in a real film.", "At charge +4 in cell 3, in r²SCAN, r²SCAN+rVV10, PBEsol, HSE06 and DD-PBE0, a hole lies in the film, or in a new bond between its anions.", "At charge +4 in cell 3, the state in HSE06 and DD-PBE0 has a moment of about 0 μB, but the structure was found with 2.", "At charge +4 in cell 3, the program questions the state or energy in HSE06 and DD-PBE0 (cancelled_moments).", "At charge +4 in cell 3, the guest binds to or undoes a flaw of the cell's own (Se with 1 bonds, Se with 3 bonds), which may hold some of the charge, and may be rarer in a real film."]}, "run_times": ["the guest's starting places, by geometry alone, 3 runs: 7 to 8 s each on 4 vCPUs (AMD EPYC 9755).", "relaxations with a learned potential, and not DFT, 36 runs (103 atoms): 4 to 26 s each on one shared H100.", "relaxations at each charge, in r²SCAN at the searches' cutoff, in our DFT code, 3 runs (103 atoms): 409 to 502 s each on one H100.", "single points in r²SCAN, then r²SCAN+rVV10, then PBEsol, with the search for lower states, in our DFT code, 18 runs (102 to 103 atoms): 239 to 1,327 s each on 8 vCPUs (AMD EPYC, AMD EPYC 9755).", "single points in HSE06, then DD-PBE0, with the search for lower states, in our DFT code, 3 runs (102 atoms): 45 to 49 s each on one H200.", "relaxations at each charge, in r²SCAN at the searches' cutoff, in our DFT code, 3 runs (103 atoms): 5,281 to 8,935 s each on 4 vCPUs (AMD EPYC 9755).", "single points in HSE06, then DD-PBE0, with the search for lower states, in our DFT code, 15 runs (103 atoms): 45 to 100 s each on one H100.", "relaxations of the film with the guest taken out, in r²SCAN at the searches' cutoff, in our DFT code, 3 runs (102 atoms): 1,761 to 1,882 s each on 4 vCPUs (AMD EPYC 9755).", "single points in r²SCAN, with the search for lower states, in our DFT code, 3 runs (102 atoms): 775 to 858 s each on 8 vCPUs (AMD EPYC 9755).", "the free atom in r²SCAN, in our DFT code (1 atoms): 44 s on 8 vCPUs (AMD EPYC).", "the free atom in r²SCAN+rVV10, in our DFT code (1 atoms): 45 s on 8 vCPUs (AMD EPYC).", "the free atom in PBEsol, in our DFT code (1 atoms): 18 s on 8 vCPUs (AMD EPYC).", "the free atom in HSE06, in our DFT code (1 atoms): 46 s on 8 vCPUs (AMD EPYC).", "the free atom in DD-PBE0, in our DFT code (1 atoms): 106 s on 8 vCPUs (AMD EPYC 9755).", "the guest's own crystal, relaxed in r²SCAN, in our DFT code (1 atoms): 10 s on 8 vCPUs (AMD EPYC).", "the guest's own crystal, relaxed in r²SCAN+rVV10, in our DFT code (1 atoms): 9 s on 8 vCPUs (AMD EPYC).", "the guest's own crystal, relaxed in PBEsol, in our DFT code (1 atoms): 8 s on 8 vCPUs (AMD EPYC)."]}